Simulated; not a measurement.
{"formula": "Cr3MnRh12", "space_group": "P4/mmm", "property": "magnetic ground state among collinear orders", "method": {"name": "r²SCAN", "program": "dft", "known_error": "On metals of V to Ni other than oxides and halides in our tests, it told rightly whether a magnet has a net moment or is an antiferromagnet in 82 of 96, made strong magnets' net moments 14% too large on average, and gave moments to 13 of 22 that have no magnetic order. Its competing phases and elements may have used any of our builds. Put on one zero, their energies agreed within 0.13 meV per atom in nine of ten, but about one magnetic run in fifty ended in another state."}, "notes": ["The moments are spins alone, and a site's is that within a sphere whose radius is about 0.4 of its atom's shortest bond.", "A label such as Cr1 counts that element's sites, in the structure's order.", "r²SCAN puts the magnetic metals Cr, Fe and Co too low in energy beside many of their compounds, so one that has been made can seem unstable, most of all where that element is among its competing phases.", "Plain r²SCAN's moments in the antiferromagnetic metals that we tested were about right where the measured ones are large, but 1 to 2 μB too high where those are about 2 μB or less. Plain r²SCAN also gives moments, small or large, to many metals that have no magnetic order."], "caution": "Some of these results are doubtful; see the notes after them.", "structure": {"cell": {"a": 3.789, "c": 15.172}, "sites": [["Cr", "1a", 0, 0, 0], ["Cr", "2g", 0, 0, 0.2499], ["Mn", "1b", 0, 0, 0.5], ["Rh", "1c", 0.5, 0.5, 0], ["Rh", "1d", 0.5, 0.5, 0.5], ["Rh", "2h", 0.5, 0.5, 0.2493], ["Rh", "4i", 0, 0.5, 0.1248], ["Rh", "4i", 0, 0.5, 0.3732]], "relaxed_in": "r²SCAN", "starting_structure": "a calculated one from the Alexandria database"}, "values": {"magnetic_order": "antiferromagnetic", "kind_of_order_is_decided_in_this_method": true, "net_moment_μB_per_formula_unit": 0.0, "site_moments_μB": {"Cr1": [2.83, -2.83], "Cr2": [2.76, -2.76], "Mn": [3.8, -3.8]}, "list_of_orders": [{"order": "the ground state's order (spins opposed in all of the Cr2–Mn pairs at 3.77 Å, all of the Cr1–Cr1 pairs at 3.78 Å and all of the Cr1–Cr2 pairs at 3.81 Å)", "energy_meV_per_magnetic_atom": -27}, {"order": "Cr opposed to Mn (spins opposed in all of the Cr2–Mn pairs at 3.77 Å, none of the Cr1–Cr1 pairs at 3.78 Å and none of the Cr1–Cr2 pairs at 3.81 Å)", "energy_meV_per_magnetic_atom": -16.8}, {"order": "parallel spins", "energy_meV_per_magnetic_atom": 0}]}, "ground_state": {"method": "r²SCAN", "program": "dft", "energy_above_hull_meV_per_atom": 4}, "notes_on_the_results": {"notes": ["By their coarse meshes of k-points, the list's energies can be several meV off.", "Spins are opposed in all of the Cr1–Cr1 pairs at 3.79 Å and in all of the Cr2–Cr2 pairs at 3.79 Å.", "This is the lowest state found from 14 collinear starts. The list's distances and energies, per Cr or Mn atom, are from rougher runs with fewer k-points, on the structure relaxed from parallel spins. With the two compared states relaxed and with the full k-points, this state lies 33 meV per Cr or Mn atom below parallel spins. The list leaves out further states, from +5.4 up."]}}